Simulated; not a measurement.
{"formula": "Zr6In2H", "space_group": "Fm-3m", "property": "plasma frequency and Fermi velocity", "method": {"name": "r²SCAN", "program": "The DFT code and BoltzTraP2 26.3.1", "known_error": "In our tests on 28 metals, its plasma frequencies missed the measured ones by 13% in the median and were mostly too high, most of all in the magnets Fe and FeSn, at 1.7 and 2.6 times the measured."}, "notes": ["BoltzTraP2 interpolated the bands from 120 irreducible k-points. The sums over the Fermi surface are at 300 K, without spin–orbit coupling. The plasma frequency is Drude's, unscreened. All electrons are taken to have one mean free path λ, which isn't calculated. Correlations that make electrons heavier are left out."], "values": {"plasma_frequency_eV": 2.83, "rms_fermi_velocity_1e5_m_per_s": 3.87, "resistivity_times_mean_free_path_1e-16_ohm_m2": 24.5}, "structure": {"cell": {"a": 8.958}, "sites": [["Zr", "24e", 0.2505, 0, 0], ["In", "8c", 0.25, 0.25, 0.25], ["H", "4a", 0, 0, 0]], "relaxed_in": "r²SCAN", "starting_structure": "a calculated one from the Alexandria database"}, "ground_state": {"method": "r²SCAN", "program": "dft", "energy_above_hull_meV_per_atom": 0, "magnetic_order": "none"}, "notes_on_the_results": {"notes": ["On their own k-mesh, these sums have 0.41 states per eV and atom at the Fermi level."]}, "run_times": {"this_property": ["r²SCAN single point with band energies, 3 runs (9 atoms, 6×6×6 k-mesh): from 12 s (bands at 22 k-points) to 28 s (bands at 120 k-points) on 4 vCPUs (Intel Xeon), summing to 56 s.", "r²SCAN single point with band energies, 2 runs (9 atoms, 6×6×6 k-mesh, bands at 320 k-points): 26 to 31 s each on 16 vCPUs (Intel Xeon).", "BoltzTraP2, band interpolation and Boltzmann transport, 3 runs (9 atoms): from 3 s (6 bands, 22 irreducible k-points) to 3 s (8 bands, 120 irreducible k-points) on 4 vCPUs (AMD EPYC), summing to 9 s.", "Together these used 20 vCPU-minutes."]}}